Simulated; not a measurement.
{"material": "amorphous SiO₂/largely crystalline HfO₂ with an oxide layer of 75% Be and 25% Ca", "family": "dipole layers between amorphous silica and largely crystalline hafnia", "design": {"dopant": "Be", "codopant": "Ca", "share": 25}, "added_cations_1e14_per_cm2": {"Be": 5.44, "Ca": 1.81}, "method": "Learned potentials made this structure. NEP89 quenched the two films, and PET-MAD relaxed them, and then, with every mass set to 25 u, melted the middle of the stack at 5000 K, held it at 3200 K for 4.5 ps, cooled it to 1400 K in 9 ps and then to 100 K, and relaxed it. r²SCAN at 500 eV (PAW, Γ point, dipole correction) then relaxed it for up to 12 steps, towards 0.12 eV/Å. Atoms tagged 0 stayed where the potentials put them, and those tagged 2 moved as one body. The undoped stacks' and crystalline oxides' values were calculated beforehand in the DFT code, with the same PAW files. A threshold shift is the vacuum step of a blank, which is the same stack with a layer of HfO₂, less this stack's.", "check_against_measurements": "This method missed its check: for six elements, differences between mean shifts were 0.32 V off, where 0.25 was allowed and predicting no change gives 0.44. That supports a large change's direction, and not its size. The other quantities are unchecked. No measured shift was compared for Be. No measured shift was compared for Ca.", "limits": "There is no silicon channel, gate metal or fixed charge, and the layer was put at the interface by hand. The potentials have no explicit long-range electrostatics. PET-MAD's energies favour large dipoles more than r²SCAN's do, so it probably exaggerates differences between layers. The slab's free faces can set its gap. The melt's height is fixed by an assumed volume for each oxide, which the added thickness mostly repeats.", "note": "This is one small glass. Its step scatters from glass to glass by 0.6 to 1.2 V, depending on the layer, so only the mean of many is a prediction. A state's shares are as the DFT code divides it among the atoms, and another division would give other shares.", "zero_of_the_shifts": "The blank only adds HfO₂ to HfO₂, which should shift nothing, yet its vacuum step lies 0.26 ± 0.05 V from that of the stack with no layer, for an unknown cause. So the zero of these shifts is unsure by about that much, and those from the blank were mostly more negative than the measured ones. This layer's mean shift is negative from the blank and positive from the stack with no layer, so the calculation doesn't show which way it moves a threshold.", "threshold_shift_of_all_cells_V": {"mean": -0.222, "standard_error": 0.069, "cells": 128, "mean_from_the_stack_with_no_layer": 0.042}, "r2SCAN": {"vacuum_step_hafnia_less_silica_eV": 0.149, "slab_gap_eV": 2.99, "highest_filled_state_shares": {"Si": 0.0, "O": 0.95, "Hf": 0.05, "Be": 0.0, "Ca": 0.0}, "lowest_empty_state_shares": {"Si": 0.47, "O": 0.53, "Hf": 0.0, "Be": 0.0, "Ca": 0.0}, "threshold_shift_V": -1.765, "largest_force_left_eV_per_angstrom": 0.041, "dopants": {"Be": {"effective_coordination_number": 3.27, "oxygen_bond_angstrom": 1.601, "share_of_its_oxygens_on_Si": 0.38, "share_of_its_oxygens_on_Hf": 0.75}, "Ca": {"effective_coordination_number": 4.37, "oxygen_bond_angstrom": 2.299, "share_of_its_oxygens_on_Si": 0.6, "share_of_its_oxygens_on_Hf": 0.6}}, "Si_O_Si_bridges": 42, "oxygens_on_one_Si": 11, "O_O_bonds": 0}, "structure_from_the_learned_potentials": {"cell_angstrom": [10.5, 10.5, 28.0], "elements": "Si O Si O O O O O O Si O O O O Si Si O Si O Si O O O O Si O Si Si O O Si O O Si Si Si O O O Si O Si O O O Si Si Si Si O O O O O O O O O O O Si Si O O Si O O Si O O O O Hf O O O O O O O O O O O Hf Hf Hf O Hf O O O O O Hf Hf O O Hf O Hf O O O Hf O O O O Hf Hf O O Hf O O O O Hf Hf O O Hf Hf O O Hf O O Hf O O O Hf Hf O O O Hf O Hf O Hf O Be O Be O O O Ca Be O Be O Be O O Ca Be", "tags": "1110101011001010111000011000011000001001101011011110011011100010000111001111212221121112122211122121222212112221222121112112111221111221122122221111111111111111", "positions_angstrom": [[5.414, 8.268, 12.544], [3.561, 1.152, 12.308], [1.464, 8.593, 10.858], [9.895, 1.526, 6.281], [9.878, 2.944, 16.704], [2.95, 8.216, 5.559], [5.721, 6.833, 11.876], [3.954, 6.67, 8.984], [0.123, 1.304, 10.68], [9.928, 1.658, 12.27], [7.539, 0.433, 5.513], [5.524, 9.154, 5.484], [1.337, 7.28, 11.815], [8.316, 4.594, 7.925], [7.311, 0.074, 11.61], [4.426, 3.384, 8.807], [5.216, 3.253, 12.728], [7.157, 4.912, 9.034], [1.839, 4.931, 12.396], [0.412, 2.685, 6.824], [1.203, 8.597, 7.47], [1.874, 0.763, 8.448], [1.94, 2.366, 6.408], [6.938, 6.446, 9.35], [8.782, 4.543, 11.57], [10.326, 4.081, 6.259], [7.068, 9.426, 5.954], [8.041, 10.284, 8.554], [0.317, 2.795, 8.453], [5.421, 8.521, 10.13], [2.957, 10.194, 12.785], [9.375, 7.399, 7.504], [2.1, 6.208, 7.053], [9.219, 7.242, 5.887], [4.06, 9.236, 6.214], [2.875, 1.327, 7.258], [2.749, 10.203, 14.378], [3.12, 4.274, 8.478], [8.546, 5.795, 5.562], [8.712, 6.125, 14.22], [6.796, 9.257, 12.532], [1.636, 7.568, 6.28], [7.668, 4.226, 10.439], [5.764, 4.244, 8.454], [8.661, 0.609, 12.334], [4.817, 2.108, 11.748], [8.265, 1.59, 6.39], [4.136, 8.271, 9.225], [1.09, 5.763, 11.231], [4.373, 2.775, 10.306], [7.765, 10.121, 10.112], [0.289, 7.352, 5.354], [3.415, 0.221, 6.215], [9.248, 3.12, 12.132], [2.743, 8.739, 9.89], [9.588, 9.929, 8.218], [10.058, 5.338, 11.009], [4.03, 9.028, 12.38], [6.075, 1.071, 11.475], [7.849, 1.303, 7.968], [10.303, 8.498, 8.268], [2.657, 5.803, 8.528], [1.563, 5.841, 9.689], [7.112, 9.356, 7.586], [8.732, 4.411, 6.381], [4.313, 8.902, 7.765], [8.168, 8.371, 5.353], [0.71, 1.492, 9.27], [1.617, 9.828, 11.891], [0.165, 8.429, 9.862], [4.19, 2.051, 7.904], [7.878, 3.098, 5.888], [1.813, 5.797, 14.229], [8.306, 7.706, 14.484], [0.908, 5.901, 18.897], [8.185, 5.535, 12.738], [0.778, 4.251, 22.646], [4.254, 6.251, 19.059], [4.28, 4.251, 22.646], [0.779, 9.5, 22.647], [9.531, 1.842, 20.637], [4.295, 0.985, 18.979], [7.736, 0.569, 19.062], [7.78, 9.499, 22.646], [9.05, 9.043, 16.144], [1.673, 9.197, 16.118], [4.272, 7.394, 15.823], [4.281, 9.5, 22.646], [9.525, 6.914, 18.474], [6.03, 9.817, 20.827], [6.028, 1.844, 20.637], [9.531, 9.816, 20.826], [6.027, 0.82, 16.788], [7.717, 5.233, 15.145], [2.377, 1.593, 18.52], [2.529, 8.349, 22.217], [4.276, 7.06, 22.584], [2.409, 7.617, 14.886], [9.531, 3.1, 22.219], [0.066, 8.322, 17.362], [4.28, 5.685, 21.116], [7.782, 4.25, 22.647], [7.782, 7.058, 22.587], [4.281, 1.81, 22.594], [6.206, 1.808, 18.596], [2.529, 4.569, 20.828], [2.126, 0.565, 16.791], [0.706, 0.448, 19.034], [9.531, 4.564, 20.824], [6.03, 3.099, 22.22], [9.531, 8.349, 22.218], [5.85, 3.388, 17.236], [0.78, 7.058, 22.591], [4.281, 0.438, 21.121], [2.524, 7.095, 20.633], [2.869, 7.745, 17.397], [0.781, 1.809, 22.592], [5.371, 5.995, 16.808], [0.785, 4.332, 17.512], [9.544, 1.595, 18.427], [2.532, 1.847, 20.639], [7.969, 8.008, 17.652], [8.094, 3.868, 16.64], [2.53, 3.101, 22.221], [2.865, 3.481, 17.812], [4.369, 2.668, 15.357], [4.113, 4.241, 16.457], [6.031, 4.567, 20.829], [6.031, 7.093, 20.635], [6.114, 7.043, 18.411], [9.544, 5.409, 17.164], [0.672, 2.896, 18.826], [7.683, 5.913, 19.002], [7.781, 0.435, 21.119], [0.779, 5.686, 21.117], [10.311, 5.976, 14.334], [7.972, 2.985, 18.476], [7.78, 1.808, 22.589], [0.781, 0.437, 21.12], [5.574, 7.964, 14.195], [7.782, 5.684, 21.117], [9.533, 7.092, 20.635], [6.03, 8.35, 22.217], [2.531, 9.821, 20.83], [6.097, 9.826, 16.474], [3.943, 5.576, 14.784], [5.789, 2.237, 15.91], [0.105, 9.425, 15.036], [8.908, 0.448, 16.76], [1.845, 4.443, 15.711], [2.207, 1.876, 14.772], [7.631, 0.883, 15.896], [7.354, 2.36, 15.435], [7.072, 8.685, 14.229], [7.196, 9.832, 15.3], [2.891, 7.014, 18.867], [0.55, 1.624, 13.338], [5.446, 8.588, 17.057], [5.873, 5.098, 13.443], [6.119, 7.155, 10.371]]}, "structure_after_r2SCAN": {"cell_angstrom": [10.5, 10.5, 28.0], "elements": "Si O Si O O O O O O Si O O O O Si Si O Si O Si O O O O Si O Si Si O O Si O O Si Si Si O O O Si O Si O O O Si Si Si Si O O O O O O O O O O O Si Si O O Si O O Si O O O O Hf O O O O O O O O O O O Hf Hf Hf O Hf O O O O O Hf Hf O O Hf O Hf O O O Hf O O O O Hf Hf O O Hf O O O O Hf Hf O O Hf Hf O O Hf O O Hf O O O Hf Hf O O O Hf O Hf O Hf O Be O Be O O O Ca Be O Be O Be O O Ca Be", "tags": "1110101011001010111000011000011000001001101011011110011011100010000111001111212221121112122211122121222212112221222121112112111221111221122122221111111111111111", "positions_angstrom": [[5.333, 8.248, 12.391], [3.512, 1.146, 12.22], [1.422, 8.563, 10.85], [9.895, 1.526, 6.281], [9.757, 2.961, 16.531], [2.95, 8.216, 5.559], [5.61, 6.778, 11.773], [3.954, 6.67, 8.984], [0.035, 1.309, 10.646], [9.848, 1.658, 12.241], [7.539, 0.433, 5.513], [5.524, 9.154, 5.484], [1.293, 7.232, 11.786], [8.316, 4.594, 7.925], [7.26, 0.053, 11.565], [4.426, 3.384, 8.807], [5.271, 3.193, 12.676], [7.15, 4.91, 9.016], [1.784, 4.858, 12.277], [0.412, 2.685, 6.824], [1.203, 8.597, 7.47], [1.874, 0.763, 8.448], [1.94, 2.366, 6.408], [6.943, 6.452, 9.31], [8.725, 4.532, 11.516], [10.326, 4.081, 6.259], [7.068, 9.426, 5.954], [8.041, 10.284, 8.554], [0.317, 2.795, 8.453], [5.386, 8.522, 10.128], [2.909, 10.198, 12.717], [9.375, 7.399, 7.504], [2.1, 6.208, 7.053], [9.219, 7.242, 5.887], [4.06, 9.236, 6.214], [2.875, 1.327, 7.258], [2.725, 10.203, 14.303], [3.12, 4.274, 8.478], [8.546, 5.795, 5.562], [8.614, 6.155, 14.084], [6.737, 9.214, 12.419], [1.636, 7.568, 6.28], [7.621, 4.177, 10.393], [5.764, 4.244, 8.454], [8.577, 0.618, 12.311], [4.793, 2.079, 11.704], [8.265, 1.59, 6.39], [4.098, 8.273, 9.22], [1.024, 5.726, 11.16], [4.336, 2.787, 10.293], [7.762, 10.086, 10.094], [0.289, 7.352, 5.354], [3.415, 0.221, 6.215], [9.184, 3.13, 12.132], [2.689, 8.711, 9.857], [9.588, 9.929, 8.218], [9.997, 5.306, 10.91], [3.95, 9.022, 12.275], [6.01, 1.016, 11.374], [7.849, 1.303, 7.968], [10.303, 8.498, 8.268], [2.657, 5.803, 8.528], [1.514, 5.864, 9.628], [7.112, 9.356, 7.586], [8.732, 4.411, 6.381], [4.313, 8.902, 7.765], [8.168, 8.371, 5.353], [0.71, 1.495, 9.277], [1.557, 9.822, 11.843], [0.126, 8.401, 9.857], [4.19, 2.051, 7.904], [7.878, 3.098, 5.888], [1.718, 5.819, 14.081], [8.215, 7.731, 14.328], [0.732, 5.887, 18.712], [8.093, 5.577, 12.6], [0.633, 4.242, 22.439], [4.127, 6.224, 18.843], [4.134, 4.242, 22.439], [0.634, 9.491, 22.44], [9.386, 1.833, 20.43], [4.161, 0.97, 18.776], [7.586, 0.565, 18.85], [7.634, 9.49, 22.439], [8.93, 9.082, 15.962], [1.534, 9.195, 15.989], [4.154, 7.437, 15.649], [4.135, 9.49, 22.439], [9.388, 6.917, 18.273], [5.885, 9.808, 20.62], [5.883, 1.835, 20.43], [9.385, 9.807, 20.619], [5.9, 0.864, 16.574], [7.6, 5.271, 14.99], [2.246, 1.591, 18.34], [2.383, 8.34, 22.01], [4.131, 7.05, 22.377], [2.279, 7.635, 14.734], [9.385, 3.091, 22.012], [-0.069, 8.336, 17.183], [4.135, 5.675, 20.909], [7.636, 4.241, 22.44], [7.637, 7.049, 22.38], [4.136, 1.801, 22.387], [6.072, 1.813, 18.401], [2.384, 4.56, 20.621], [1.974, 0.581, 16.619], [0.558, 0.441, 18.827], [9.385, 4.555, 20.617], [5.885, 3.09, 22.013], [9.385, 8.34, 22.011], [5.731, 3.43, 17.065], [0.634, 7.049, 22.384], [4.136, 0.428, 20.914], [2.379, 7.086, 20.426], [2.744, 7.77, 17.242], [0.635, 1.8, 22.385], [5.263, 6.039, 16.608], [0.652, 4.326, 17.344], [9.414, 1.606, 18.239], [2.386, 1.838, 20.432], [7.838, 8.026, 17.453], [7.973, 3.898, 16.492], [2.384, 3.092, 22.014], [2.733, 3.453, 17.62], [4.266, 2.74, 15.187], [3.989, 4.284, 16.314], [5.886, 4.558, 20.622], [5.885, 7.084, 20.428], [6.002, 7.074, 18.22], [9.421, 5.426, 16.954], [0.544, 2.902, 18.663], [7.541, 5.907, 18.777], [7.636, 0.425, 20.912], [0.634, 5.677, 20.91], [10.21, 5.981, 14.166], [7.844, 2.988, 18.301], [7.634, 1.799, 22.382], [0.636, 0.428, 20.913], [5.488, 7.956, 14.047], [7.637, 5.675, 20.91], [9.388, 7.083, 20.428], [5.884, 8.34, 22.01], [2.386, 9.812, 20.622], [5.965, 9.866, 16.271], [3.82, 5.607, 14.616], [5.685, 2.299, 15.739], [-0.002, 9.435, 14.861], [8.777, 0.482, 16.557], [1.742, 4.483, 15.563], [2.121, 1.89, 14.706], [7.5, 0.925, 15.709], [7.244, 2.403, 15.254], [6.965, 8.683, 14.082], [7.066, 9.86, 15.109], [2.805, 7.044, 18.69], [0.498, 1.602, 13.27], [5.308, 8.639, 16.872], [5.784, 5.092, 13.378], [6.074, 7.121, 10.31]]}, "run_times": ["melt and quench of 2 cells with the learned potential PET-MAD, 64 runs (160 atoms): 3,147 to 11,234 s each on 4 vCPUs (AMD EPYC, Intel Xeon).", "r²SCAN relaxation, 128 runs (160 atoms): 100 to 1,109 s each on 16 vCPUs (AMD EPYC, Intel Xeon).", "HSE06 single point, 4 runs (160 atoms): 388 to 697 s each on 16 vCPUs (AMD EPYC, Intel Xeon)."]}